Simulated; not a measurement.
{"formula": "Pt4Zn3Ga", "space_group": "I4/mmm", "property": "relaxed structure and formation energy", "method": {"name": "r²SCAN", "program": "our DFT code", "known_error": "On alloys and other crystals with few anions or none in our tests, it missed measured formation enthalpies by 0.05 eV per atom and volumes by 1.5% on average. Its competing phases and elements may have used any of our builds. Put on one zero, their energies agreed within 0.13 meV per atom in nine of ten, but about one magnetic run in fifty ended in another state."}, "notes": ["A learned potential took the relaxation's first steps, and DFT finished it. No distortion of lower symmetry was looked for, except any that an order of spins or orbitals brings, so the crystal may be unstable against one.", "The values with spin–orbit coupling rest on a further run, with no atom moved. All the others leave it out. In our tests on six compounds, our DFT code and VASP differed by 0.01 eV per atom on average in the coupling's effect on the formation energy.", "The hull is built from a list of measured and predicted phases of these elements, in the same method. Most of those were relaxed by a learned potential and then loosely by DFT, which in a few left the potential's cell as it was.", "In our tests the cohesive energies of 22 transition metals missed by 0.4 eV per atom on average, and a compound carries its elements' errors in proportion.", "The states at the Fermi level are averaged over about 0.1 eV.", "A label such as Zn1 counts that element's sites, in the structure's order.", "The formation energy is relative to fcc Pt, hcp Zn and α-Ga.", "Our list of phases has no other structure of this formula, so none was compared."], "structure": {"cell": {"a": 4.019, "c": 14.133}, "sites": [["Pt", "8g", 0, 0.5, 0.1235], ["Zn", "2a", 0, 0, 0], ["Zn", "4e", 0, 0, 0.249], ["Ga", "2b", 0, 0, 0.5]], "relaxed_in": "r²SCAN", "before_relaxation": {"source": "a calculated one from the Alexandria database", "space_group": "I4/mmm", "cell": {"a": 4.074, "c": 14.204}, "sites": [["Pt", "8g", 0, 0.5, 0.1233], ["Zn", "2a", 0, 0, 0], ["Zn", "4e", 0, 0, 0.2491], ["Ga", "2b", 0, 0, 0.5]]}}, "values": {"formation_energy_eV_per_atom": -0.638, "energy_above_hull_meV_per_atom": 13, "cohesive_energy_eV_per_atom": 4.39, "band_gap_eV": 0.0, "states_at_fermi_level_per_eV_per_atom": 0.19, "unenhanced_sommerfeld_coefficient_mJ_per_K2_per_mol_of_atoms": 0.45, "density_g_per_cm3": 15.22, "volume_Å3_per_atom": 14.27, "magnetic_order": "none", "formation_energy_with_spin_orbit_eV_per_atom": -0.603, "band_gap_with_spin_orbit_eV": 0.0, "states_at_fermi_level_with_spin_orbit_per_eV_per_atom": 0.2, "dimensions_of_bonding": 3, "is_polar": false, "nearest_neighbours_Å": {"Pt–Ga": 2.66, "Pt–Zn": 2.66}, "neighbours": {"Pt": "6 Zn (2 at 2.66, 2 at 2.68 and 2 at 2.70 Å), 2 Ga at 2.66 Å and 4 Pt at 2.84 Å [cuboctahedron]", "Zn1": "8 Pt at 2.66 Å and 4 Ga at 2.84 Å [cuboctahedron]", "Zn2": "8 Pt (4 at 2.68 and 4 at 2.70 Å) and 4 Zn at 2.84 Å [cuboctahedron]", "Ga": "8 Pt at 2.66 Å and 4 Zn at 2.84 Å [cuboctahedron]"}, "lowest_mixture_of_other_formulas": [{"formula": "PtZn", "space_group": "P4/mmm", "share_of_atoms": 0.75, "formation_energy_eV_per_atom": -0.632, "structure_is_from": "the Materials Project"}, {"formula": "PtGa", "space_group": "P6_3/mmc", "share_of_atoms": 0.25, "formation_energy_eV_per_atom": -0.708, "structure_is_from": "Alexandria"}], "energy_above_that_mixture_meV_per_atom": 13}, "notes_on_the_results": {"notes": ["The relaxed crystal is itself among the listed phases, one from Alexandria.", "No lower state came from starting with parallel spins."]}, "run_times": {"relaxation_and_ground_state": ["The learned potential PET-MAD, first guess at the structure, which DFT may not use (8 atoms): 15 s on 4 vCPUs (AMD EPYC).", "Our DFT code, r²SCAN single point, 5 runs (8 atoms): from 4 s (288 k-points, light settings) to 14 s (800 k-points) on 4 vCPUs (AMD EPYC), summing to 46 s.", "Our DFT code, r²SCAN relaxation (8 atoms, 400 k-points, 5 steps): 9 s on 4 vCPUs (AMD EPYC).", "Our DFT code, r²SCAN relaxation (8 atoms, 800 k-points, 4 steps): 5 s on 16 vCPUs (AMD EPYC).", "Our DFT code, r²SCAN single point with band energies (8 atoms, 400 k-points, bands at 172 k-points): 21 s on 4 vCPUs (AMD EPYC).", "Our DFT code, r²SCAN single point with density of states (8 atoms, 147 k-points, 1,176-point k-mesh for the density of states): 15 s on 4 vCPUs (AMD EPYC).", "Our DFT code, r²SCAN+SOC single point with density of states (8 atoms, 147 k-points, 1,176-point k-mesh for the density of states): 13 s on 16 vCPUs (AMD EPYC).", "Together these used 12 vCPU-minutes."]}}